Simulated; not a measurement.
{"formula": "Nb2FeNi9", "space_group": "P4/mmm", "property": "relaxed structure and formation energy", "method": {"name": "r²SCAN", "program": "dft", "known_error": "On magnetic metals in our tests, it missed measured formation enthalpies by 0.08 eV per atom and volumes by 2% on average. Its competing phases and elements may have used any of our builds. Put on one zero, their energies agreed within 0.13 meV per atom in nine of ten, but about one magnetic run in fifty ended in another state."}, "notes": ["A learned potential took the relaxation's first steps, and DFT finished it. No distortion of lower symmetry was looked for, except any that an order of spins or orbitals brings, so the crystal may be unstable against one.", "The hull is built from a list of measured and predicted phases of these elements, in the same method. Most of those were relaxed by a learned potential and then loosely by DFT, which in a few left the potential's cell as it was.", "In our tests the cohesive energies of 22 transition metals missed by 0.4 eV per atom on average, and a compound carries its elements' errors in proportion.", "The states at the Fermi level are averaged over about 0.1 eV.", "A label such as Ni1 counts that element's sites, in the structure's order.", "The formation energy is relative to bcc Nb, ferromagnetic bcc Fe and ferromagnetic fcc Ni.", "Our list of phases has no other structure of this formula, so none was compared.", "r²SCAN puts the magnetic metals Cr, Fe and Co too low in energy beside many of their compounds, so one that has been made can seem unstable, most of all where that element is among its competing phases. In our tests, the formation energies of CoSb, Co₂P, Zr₂Co, HfCo₂, FeGe, FeSi and Cr₃Si lay about 0.1 to 0.2 eV per atom above measured ones, but those of Pt's alloys with Cr or Fe (CrPt₃, FePt, FePt₃ and Fe₃Pt) lay about as far below.", "r²SCAN can give a metal moments that are too large, or that the real one lacks, and can choose the wrong order."], "caution": "Some of these results are doubtful; see the notes after them.", "values": {"formation_energy_eV_per_atom": -0.153, "energy_above_hull_meV_per_atom": 78, "cohesive_energy_eV_per_atom": 5.1, "band_gap_eV": 0.0, "states_at_fermi_level_per_eV_per_atom": 0.85, "unenhanced_sommerfeld_coefficient_mJ_per_K2_per_mol_of_atoms": 2.01, "density_g_per_cm3": 9.12, "volume_Å3_per_atom": 11.68, "magnetic_order": "ferromagnetic", "kind_of_order_is_decided_in_this_method": false, "net_moment_μB_per_formula_unit": 4.77, "dimensions_of_bonding": 3, "is_polar": false, "nearest_neighbours_Å": {"Fe–Ni": 2.5, "Ni–Ni": 2.5, "Nb–Ni": 2.53}, "neighbours": {"Nb": "12 Ni (4 at 2.53, 4 at 2.55 and 4 at 2.60 Å) [cuboctahedron]", "Fe": "12 Ni (8 at 2.50 and 4 at 2.55 Å) [cuboctahedron]", "Ni1": "8 Ni at 2.50 Å and 4 Fe at 2.55 Å [cuboctahedron]", "Ni2": "8 Ni at 2.55 Å and 4 Nb at 2.60 Å [cuboctahedron]", "Ni3": "8 Ni (4 at 2.55 and 4 at 2.58 Å) and 4 Nb at 2.55 Å [cuboctahedron]", "Ni4": "2 Fe at 2.50 Å, 8 Ni (2 at 2.50, 4 at 2.55 and 2 at 2.58 Å) and 2 Nb at 2.53 Å [cuboctahedron]"}, "shortest_distances_of_other_pairs_Å": {"Nb–Fe": 3.5, "Nb–Nb": 3.61, "Fe–Fe": 3.61}, "lowest_mixture_of_other_formulas": [{"formula": "NbNi3", "space_group": "Pmmn", "share_of_atoms": 0.667, "formation_energy_eV_per_atom": -0.281, "structure_is_from": "the Materials Project"}, {"formula": "FeNi3", "space_group": "Pm-3m", "share_of_atoms": 0.333, "formation_energy_eV_per_atom": -0.13, "structure_is_from": "the Materials Project"}], "energy_above_that_mixture_meV_per_atom": 78}, "structure": {"cell": {"a": 3.61, "c": 10.761}, "sites": [["Nb", "2g", 0, 0, 0.3255], ["Fe", "1a", 0, 0, 0], ["Ni", "1c", 0.5, 0.5, 0], ["Ni", "2e", 0, 0.5, 0.5], ["Ni", "2h", 0.5, 0.5, 0.3326], ["Ni", "4i", 0, 0.5, 0.1607]], "relaxed_in": "r²SCAN", "before_relaxation": {"source": "a calculated one from the Alexandria database", "space_group": "P4/mmm", "cell": {"a": 3.65, "c": 10.871}, "sites": [["Nb", "2g", 0, 0, 0.3252], ["Fe", "1a", 0, 0, 0], ["Ni", "1c", 0.5, 0.5, 0], ["Ni", "2e", 0, 0.5, 0.5], ["Ni", "2h", 0.5, 0.5, 0.3326], ["Ni", "4i", 0, 0.5, 0.1604]]}}, "notes_on_the_results": {"notes": ["The magnetic order is undecided, since the lowest states are too close to rank with confidence."]}, "run_times": {"relaxation_and_ground_state": ["The learned potential PET-OMat, first guess at the structure, which DFT may not use (12 atoms): 9 s on 4 vCPUs (AMD EPYC).", "r²SCAN single point, 6 runs (12 atoms): from 9 s (100 k-points, spin-polarised) to 38 s (400 k-points, spin-polarised, light settings) on 4 vCPUs, summing to 1.7 min.", "r²SCAN single point, 7 runs (spin-polarised): from 7 s (12 atoms, 588 k-points) to 3.3 min (48 atoms, 96 k-points, light settings) on 16 vCPUs, summing to 8.1 min.", "r²SCAN relaxation (12 atoms, 256 k-points, spin-polarised, 6 steps): 9 s on 16 vCPUs (AMD EPYC).", "r²SCAN single point, 2 runs (24 atoms, spin-polarised, light settings): 32 s (192 k-points) and 39 s (200 k-points) on 16 vCPUs (Intel Xeon).", "r²SCAN single point with band energies (12 atoms, 784 k-points, bands at 170 k-points, spin-polarised): 41 s on 16 vCPUs (Intel Xeon).", "Together these used 2.8 vCPU-hours."]}}